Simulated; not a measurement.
{"formula": "YNi2B2C", "space_group": "I4/mmm", "property": "the elastic constants, and the bulk, shear and Young's moduli", "method": {"name": "small strains, starting from the crystal as relaxed in BEEF-vdW", "program": "VASP 6.6.1", "run_in": "BEEF-vdW", "as_run": ["VASP strained the relaxed crystal, in BEEF-vdW."], "in_general": "The cell is strained slightly along each independent direction, its atoms are relaxed, and the elastic constants are read from the stresses, in the ground state's own method and magnetic order. The moduli are Hill's means for a dense polycrystal at 0 K. They say how a perfect crystal gives at first, and nothing of when it yields or breaks. Our DFT code, VASP or ABINIT gives the forces and stresses, and our own scripts fit the constants to them. Outside our DFT code they also relax the atoms, and they correct VASP's stress for its cutoff."}, "notes": ["VASP strained the relaxed crystal, in BEEF-vdW."], "structure": {"cell": {"a": 3.556, "c": 10.427}, "sites": [["Y", "2a", 0, 0, 0], ["Ni", "4d", 0, 0.5, 0.25], ["B", "4e", 0, 0, 0.3571], ["C", "2b", 0, 0, 0.5]], "relaxed_in": "BEEF-vdW", "starting_structure": "a calculated one from the Materials Project"}, "values": {"bulk_modulus_in_GPa": 178, "shear_modulus_in_GPa": 72, "Young's_modulus_in_GPa": 190}, "notes_on_the_results": {"notes": ["Elastic constants in GPa (atoms relaxed under strains of about 2%, x along a and y in the plane of a and b): C₁₁ = 269, C₁₂ = 133, C₁₃ = 136, C₃₃ = 256, C₄₄ = 59.3, C₆₆ = 124.", "A polycrystal, by Hill's mean: bulk modulus 178 GPa, shear modulus 71.7 GPa, Young's modulus 190 GPa, Poisson's ratio 0.32."]}, "run_times": {"this_calculation": ["The learned potential PET-OMat, finite-difference Hessian to precondition DFT's relaxation, 4 runs (6 atoms): 8 to 9 s each on 4 vCPUs (AMD EPYC), summing to 35 s.", "VASP, BEEF-vdW relaxation in a fixed cell for the elastic constants, 4 runs (6 atoms, 19×19×19 k-mesh, 3 steps): 16 to 66 min each on 16 vCPUs, summing to 2.8 h.", "Together these used 46 vCPU-hours."]}}